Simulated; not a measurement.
{"formula": "K6Br5F", "space_group": "C2/m", "property": "band gap", "method": {"name": "HSE06, without phonons or spin–orbit coupling, but for the values that name the coupling", "program": "dft"}, "notes": ["The change that spin–orbit coupling makes to the gap is from HSE06 made self-consistent with it."], "values": {"band_gap_eV": 5.59, "gap_type": "direct", "valence_top_at": "Γ", "conduction_bottom_at": "Γ", "least_direct_gap_eV": 5.59, "band_gap_with_spin_orbit_eV": 5.43, "least_direct_gap_with_spin_orbit_eV": 5.43}, "structure": {"cell": {"a": 7.797, "b": 13.476, "c": 7.753, "beta": 109.71}, "sites": [["K", "4i", 0.2794, 0, 0.7308], ["K", "8j", 0.2278, 0.349, 0.731], ["Br", "2a", 0, 0, 0], ["Br", "4g", 0, 0.3257, 0], ["Br", "4h", 0, 0.1656, 0.5], ["F", "2d", 0, 0.5, 0.5]], "relaxed_in": "r²SCAN+rVV10", "starting_structure": "a calculated one from the Alexandria database"}, "ground_state": {"method": "r²SCAN+rVV10", "program": "dft", "energy_above_hull_meV_per_atom": 46, "band_gap_eV": 4.92, "magnetic_order": "none"}, "notes_on_the_results": {"on_the_method": {"known_error": "In our tests on ten ionic halides to which it gave 4 to 6 eV, HSE06 was 1.1 to 2.6 eV narrower than the measured band gap."}}, "run_times": {"this_property": ["HSE06 single point with band energies, 2 runs (12 atoms, bands at 3 k-points): 12 s (20 k-points) and 13 s (12 k-points) on 16 vCPUs (Intel Xeon).", "r²SCAN+SOC single point with band energies (12 atoms, 3×3×3 k-mesh, with a search for the band edges over many further k-points): 10 s on 16 vCPUs (Intel Xeon).", "HSE06+SOC single point (12 atoms, 12 k-points): 58 s on 16 vCPUs (Intel Xeon).", "r²SCAN single point (12 atoms, 3×3×3 k-mesh): 9 s on 4 vCPUs (Intel Xeon).", "r²SCAN single point (12 atoms, 5×5×5 k-mesh): 9 s on 16 vCPUs (Intel Xeon).", "r²SCAN single point with band energies (12 atoms, 3×3×3 k-mesh, bands at 80 k-points): 9 s on 16 vCPUs (Intel Xeon).", "r²SCAN single point with band energies (12 atoms, 3×3×3 k-mesh, bands at 5 k-points): 12 s on 4 vCPUs (Intel Xeon).", "Together these used 31 vCPU-minutes."]}}